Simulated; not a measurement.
{"formula": "CoF3", "space_group": "C2/c", "property": "lattice thermal conductivity", "of": {"temperature_K": 300}, "method": {"name": "the phonons' Boltzmann equation with three-phonon, four-phonon and isotope scattering but none by spins, and wave-like tunnelling between branches, on forces from r²SCAN+U", "program": "The DFT code, phono3py 4.13 and FourPhonon 1.3, with our own scripts for the force constants", "known_error": "Our test against measurement left out runs that failed such a check."}, "notes": ["Those differ slightly, which adds to the error of any difference between the runs, and can by itself fail a check.", "The forces are those of the antiferromagnetic state that was calculated, at 0 K. Heat that the spins carry is left out, and so is their scattering of phonons. That scattering would lower the lattice's part, above all where the spins are disordered. In our test at 300 K, MnF₂, MnO and MnTe, and NiO and Fe₂O₃ with a U, came out at 0.7 to 1.4 times their measured conductivities, but Cr₂O₃ at 3.4 times.", "An element's sites are numbered in the order in which the structure lists them.", "Wavevectors q are in the reciprocal axes of the conventional cell.", "The remaining notes are on the crystal's structure and ground state.", "In our tests on five chlorides and bromides, the gap in r²SCAN with a U was up to 1.5 eV too narrow. We have tested no fluoride, whose gap may be several eV too narrow.", "r²SCAN+U can choose the wrong magnetic order, or give one to a crystal that really has none.", "With a U, an order of the d orbitals can distort a crystal far more than it really does."], "caution": "Some of these results are doubtful; see the notes after them.", "structure": {"cell": {"a": 8.54, "b": 5.04, "c": 5.253, "beta": 121.89}, "sites": [["Co", "4c", 0.25, 0.25, 0], ["F", "4e", 0, 0.6311, 0.25], ["F", "8f", 0.1917, 0.0623, 0.243]], "relaxed_in": "r²SCAN+U (U = 2.3 eV on Co)", "starting_structure": "a measured one from the Crystallography Open Database"}, "values": {"conductivity_W_per_m_K": null}, "ground_state": {"method": "r²SCAN+U", "program": "dft", "energy_above_hull_meV_per_atom": 0, "magnetic_order": "antiferromagnetic"}, "notes_on_the_results": {"notes": ["The conductivity isn't settled, since the fitted force constants miss the cubic forces by 25.0%, where the limit is 25%. That is a failure of the fit, which in a magnet or a metal can come of the electrons changing their state as the atoms move.", "The solution itself came to 5.26 W/(m K), as a mean over directions. That and the figures below may be far off, and count as no values. The force constants were fitted to the forces in 178 randomly displaced supercells, with Born charges found by perturbation theory with PBEsol+U, on the crystal as relaxed in that, with a U of 3.32 eV on Co.", "By direction, the solution came to 4.85 W/(m K) along a, 4.29 along b and 5.74 along c, and its principal values are 4.29, 4.75 and 6.73. The lowest lies along b.", "The heat capacity is 2.89 MJ/(m³ K). In displacements as large as classical thermal motion's, the cubic forces are 21% of the harmonic ones. The strongest bonds set that figure, which says little of a loosely held atom. Over all the modes, most of which carry little heat, the phonons' widths are on average 4.4% of their frequencies. Four-phonon collisions make 8% of the scattering of those that carry the heat.", "Half of the heat is carried by phonons below 78 cm⁻¹, and nine tenths below 234, in a spectrum that reaches 659. Half is carried by free paths of over 11 nm, in modes that hold 2.5% of the heat capacity. Half is carried by phonons that are faster than 3.0 km/s, and half by those that live longer than 3.5 ps. These medians follow whichever modes still carry the heat, so more scattering can raise them.", "By frequency, in steps of 50 cm⁻¹ from zero, the shares of the heat are 28, 40, 13, 7, 3, 3 and 2%, with 4% above 350. By branch, counted from the lowest at each wavevector, the first 6 carry 32, 29, 17, 2, 2 and 2%, and the other 18 together 17%.", "These are the 8 modes with the largest shares of the heat on this mesh of 1,386 wavevectors, each with its number of equivalent wavevectors, its frequency, speed and lifetime, and their joint share: branch 2 at q = (1/7, 0, 0), ×2, 17 cm⁻¹, 3.0 km/s, 68 ps, 1.5%; branch 2 at q = (1/7, 1/11, 0), ×4, 31 cm⁻¹, 4.7 km/s, 15 ps, 1.4%; branch 2 at q = (0, 1/11, 1/9), ×4, 38 cm⁻¹, 4.7 km/s, 13 ps, 1.2%; branch 2 at q = (1/7, 1/11, −1/9), ×4, 24 cm⁻¹, 2.7 km/s, 39 ps, 1.2%; branch 3 at q = (0, 0, 1/9), ×2, 44 cm⁻¹, 5.2 km/s, 17 ps, 1.2%; branch 3 at q = (1/7, 1/11, 0), ×4, 40 cm⁻¹, 5.1 km/s, 10 ps, 1.1%; branch 1 at q = (0, 1/11, 0), ×2, 16 cm⁻¹, 2.6 km/s, 72 ps, 1.1%; branch 3 at q = (1/7, 0, −1/9), ×2, 33 cm⁻¹, 4.8 km/s, 17 ps, 1.1%. The modes nearest Γ also stand for the longer waves that the mesh misses, so their shares, and those of the lowest frequencies, depend on the mesh.", "It would be 8% higher without four-phonon scattering, the same with one isotope of each element, and 1% lower by relaxation times, which treat every collision as resisting the flow. Tunnelling between modes gives 11% of it, or 0.58 W/(m K), which is left out of the shares of the heat above. Our own correction for the longest sound waves, which phono3py's mesh samples poorly, gives 7% of the conductivity. In grains of 100 nm, whose walls scatter every phonon, it is 4.42 W/(m K), or 84% as much. Of the heat in those grains, tunnelling aside, half is carried below 86 cm⁻¹ and nine tenths below 269, and the lowest three branches carry 73%. With the bulk crystal's tunnelling, the conductivity within such a grain is 4.13 W/(m K) along a, 3.64 along b and 4.81 along c. Tunnelling isn't calculated again for the mean values without four-phonon scattering, with one isotope of each element and in grains, but is held at 0.58 W/(m K).", "By the fitted force constants, the lowest optical mode at Γ is 120 cm⁻¹, with 100% of its kinetic energy on F (90% on F2); and the lowest mode of the waves that double the cell, at the zone-boundary point q = (1, 0, 0), is 74 cm⁻¹, moving the atoms mostly along c, with 58% of its kinetic energy on Co and 42% on F (42% on F2).", "At 300 K its phonons are strongly damped. Heat then also shifts their frequencies, which is left out, and can change the value by a third or more.", "A separate calculation of its harmonic spectrum, by frozen waves, found no imaginary mode at its own wavevectors.", "The remaining notes are on the crystal's structure and ground state.", "The crystal's relaxation began in space group R-3c with 8 atoms in the primitive cell, and didn't keep that symmetry."]}, "run_times": {"this_property": ["Drawing of randomly displaced supercells: 1 s on 4 vCPUs (Intel Xeon).", "r²SCAN+U single point, 117 runs (spin-polarised): from 16 s (32 atoms, 12 k-points) to 2.2 min (40 atoms, 12 k-points) on 16 vCPUs, summing to 72 min.", "r²SCAN+U single point, 64 runs (spin-polarised): from 27 s (24 atoms, 12 k-points) to 3.1 min (24 atoms, 18 k-points) on 4 vCPUs (AMD EPYC), summing to 61 min.", "r²SCAN+U single point (32 atoms, 12 k-points, spin-polarised): 5.0 min on 16 vCPUs (AMD EPYC).", "PBEsol+U single point, 4 runs (8 atoms, spin-polarised): from 5 s (60 k-points, light settings) to 14 s (5×5×5 k-mesh) on 4 vCPUs (AMD EPYC), summing to 34 s.", "PBEsol+U search for the lowest filling of the orbitals, 2 runs (8 atoms, 3×3×3 k-mesh, spin-polarised, light settings): 5 to 11 s each on 4 vCPUs (AMD EPYC).", "PBEsol+U relaxation, 2 runs (8 atoms, spin-polarised): 12 s (5×5×5 k-mesh, 10 steps) and 14 s (448 k-points, 2 steps) on 16 vCPUs (AMD EPYC).", "PBEsol+U single point with band energies, 3 runs (8 atoms, 448 k-points, spin-polarised): from 8 s (bands at 54 k-points) to 16 s (bands at 263 k-points) on 16 vCPUs (AMD EPYC), summing to 35 s.", "PBEsol+U DFPT permittivity and Born charges with their ground state (8 atoms, 168 k-points, 384-point k-mesh for the field's response in a reduced basis, 640-point k-mesh for the sum of the electric susceptibility, spin-polarised): 2.3 min on 16 vCPUs (AMD EPYC).", "phono3py and FourPhonon, phonon Boltzmann transport with three-phonon scattering and randomly sampled four-phonon processes, after a fit of force constants to given forces (8 atoms, 1,386 three-phonon q-points): 7.1 min on 16 vCPUs (AMD EPYC).", "Together these used 27 vCPU-hours."]}}